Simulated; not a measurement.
{"formula": "IrAl3", "space_group": "P6_3/mmc", "property": "vacancy", "of": {"defect": "Ir vacancy", "charge": 0}, "method": {"name": "r²SCAN supercell, relaxed in a fixed cell", "program": "dft", "known_error": "In 25 pure metals the vacancy's energy was 0.3 eV from the measured one on average and up to 1.1 eV off; no alloy or metallic compound was checked, and of magnetic compounds only two oxides, whose O vacancies were 0.3 and 0.9 eV too high."}, "notes": ["It is in a supercell of 64 atoms that repeats every 10.7 Å.", "In the compound the chemical potential of Ir is at most its element's, and wherever it is lower, the vacancy costs less by as much.", "The values leave out spin–orbit coupling."], "structure": {"cell": {"a": 4.271, "c": 7.743}, "sites": [["Ir", "2c", "1/3", "2/3", 0.25], ["Al", "2b", 0, 0, 0.25], ["Al", "4f", "1/3", "2/3", 0.5798]], "relaxed_in": "r²SCAN", "starting_structure": "a calculated one from the Materials Project"}, "values": {"formation_energy_with_its_atom_put_in_its_element_eV": 3.57, "the_same_with_no_atom_moved_eV": 5.15, "element_as": "fcc Ir (space group Fm-3m)", "change_of_net_moment_muB": 0.0}, "ground_state": {"method": "r²SCAN", "program": "dft", "energy_above_hull_meV_per_atom": 0, "magnetic_order": "none"}, "notes_on_the_results": {"notes": ["Relaxing moves the nearest atoms: 11 Al by between 0.56 Å inwards and 0.16 Å outwards. The distances that shorten by 0.4 Å or more, to under 3.6 Å, are 6 Al–Al from 3.55 to 2.92 Å.", "A learned potential (PET-OMat) gave DFT its first guess, and found no other low minimum by pushing the atoms around this vacancy. From the undistorted crystal, DFT reached the same energy."]}, "run_times": {"this_property": ["The learned potential PET-OMat, relaxations of a supercell with a vacancy (63 atoms, 1 defect position): 31 s on 16 vCPUs (Intel Xeon).", "r²SCAN relaxation in a fixed cell, 3 runs (16 k-points): from 64 s (64 atoms, 4 steps) to 3.1 min (63 atoms, 6 steps) on 16 vCPUs (AMD EPYC), summing to 6.4 min.", "r²SCAN single point, 6 runs (63 atoms): from 13 s (16 k-points) to 2.3 min (16 k-points, spin-polarised) on 16 vCPUs (AMD EPYC), summing to 6.8 min.", "r²SCAN single point, 2 runs (8 atoms): 5 s (128 k-points) and 20 s (1,152 k-points) on 4 vCPUs (AMD EPYC).", "Together these used 3.7 vCPU-hours.", "Its runs, timed or not, include those on the perfect crystal, but not any shared ones behind its element's energy."]}}